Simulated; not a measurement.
{"formula": "BaFeAsF", "space_group": "P4/nmm", "property": "refractive index and optical absorption", "method": {"name": "r²SCAN by independent particles, moved to HSE06's gap, without excitons, local fields, phonons or spin–orbit coupling", "program": "The DFT code for HSE06 without symmetry, with its own PAW data, and the DFT code for the rest", "known_error": "We have no test on magnets, and in our tests on 54 other crystals with direct gaps over 1.2 eV, it missed the refractive index measured below the gap by 3% on average."}, "notes": ["HSE06 can hold up moments and open a false gap in a compound that is really a metal, as many with one d electron or a mixed valence are.", "The onsets share the error of HSE06's gap. In our tests on 44 magnetic insulators of 3d metals, HSE06 missed the measured gap, mostly an edge of absorption, by 0.7 eV on average, and was usually too wide.", "The remaining notes are on the crystal's structure and ground state.", "In square sheets of Fe in tetrahedra, r²SCAN gives moments that are too large, and often a gap. Real crystals with such sheets are mostly metals, with smaller moments or, as in FeSe and LiFeAs, no magnetic order.", "r²SCAN can choose the wrong magnetic order, or give one to a crystal that really has none."], "caution": "Some of these results are doubtful; see the notes after them.", "values": {"refractive_index_at_long_wavelengths": 2.77, "electronic_permittivity": 7.74, "refractive_index_at_589_nm": 3.24, "refractive_index_at_589_nm_by_polarisation": {"across c": 3.53, "along c": 2.63}, "birefringence_at_long_wavelengths": 0.666, "birefringence_at_589_nm": 0.971, "abbe_number": null, "onset_of_direct_absorption_at_1_per_μm_eV": 1.73, "onset_above_band_gap_eV": 0.15, "onset_of_direct_absorption_at_10_per_μm_eV": 2.42, "direct_absorption_at_589_nm_per_μm": 9.0, "efficiency_of_an_ideal_solar_cell_0.5_μm_thick_by_direct_absorption_percent": 24.8}, "structure": {"origin_choice": 2, "cell": {"a": 4.173, "c": 9.531}, "sites": [["Ba", "2c", 0.25, 0.25, 0.3332], ["Fe", "2a", 0.75, 0.25, 0], ["As", "2c", 0.25, 0.25, 0.8599], ["F", "2b", 0.75, 0.25, 0.5]], "relaxed_in": "r²SCAN", "starting_structure": "a calculated one from the Open Quantum Materials Database"}, "ground_state": {"method": "r²SCAN", "program": "dft", "energy_above_hull_meV_per_atom": 0, "magnetic_order": "antiferromagnetic"}, "notes_on_the_results": {"notes": ["Every transition is moved up by 1.06 eV, which makes the least direct gap 1.70 eV, as in HSE06. The band gap in HSE06 is 1.58 eV, and without phonons nothing is absorbed between the two. The spectrum's run in the DFT code moved the transitions up by 0.66 eV, and our own script moved them from there to HSE06's direct gap, keeping their dipoles and finding the change in ε₁ by the Kramers–Kronig relation.", "Those HSE06 gaps are of the lowest state from five starts without symmetry, on the same structure, which wasn't relaxed in that state. The spectrum's shape is still that of r²SCAN's own state, whose orbitals may be filled another way, so it's less sure than usual, above all near the edge.", "The transition across r²SCAN's least direct gap is weak: its Kane energy 2|p|²/m is 0.17 eV, as a mean over polarisations (0.25 across c and 0.00 along c). The first transition at that point whose mean Kane energy is 1 eV or more lies 2.02 eV higher.", "Some polarisation reaches 1 per μm at 1.70 eV, and at 2.17 eV all of them do, a spread of 0.47 eV. By axis, it is first reached at 1.71 eV across c and 2.17 eV along c.", "Up to 9 eV, the mean ε₂, smoothed by 0.1 eV, has peaks of 11 at 2.8 eV, 9.7 at 3.3 eV and 6.8 at 6.4 eV.", "Light of 589 nm lies above the direct gap, so the index there is the real part of a complex one, which we haven't tested and which can change fast with the wavelength. The mean index doesn't rise from 656 nm to 486, where it is 3.43 and 3.42, so it has no Abbe number.", "The mean indices, the absorption, its onsets and the efficiency are from n and k averaged over the three principal polarisations, whose permittivities are the eigenvalues of the complex tensor. The electronic permittivity is the mean of those eigenvalues in the static limit, and so needn't be the mean index squared. At 589 nm the three polarisations have indices of 2.63, 3.48 and 3.60, and coefficients 4πk/λ of 0.21, 8.4 and 18 per μm. The calculated state has less symmetry than the space group, so the principal polarisations aren't those that the space group singles out, and this spectrum is that of one domain. A figure across c is from ε averaged over that plane. The onsets that are given for single polarisations are for linear ones, which needn't be these. Where the polarisations differ much, a real film or powder can be far from their mean, depending on its grains' size and orientation.", "Sunlight (AM1.5G) offers 26.2 mA/cm² above the band gap of 1.58 eV, of which a film 500 nm thick on a mirror, with no reflection at its front, absorbs 21.1 by direct transitions. With only the radiative loss of a perfect absorber with that gap, a film's efficiency would be 24.8%. That is as uncertain as the absorption near the edge.", "The shift exceeds the gap that it corrects, so the strength of the absorption near the edge is uncertain. Where that absorption is strong, the index is uncertain too, even at long wavelengths. In a magnet one shift for all transitions is crude, and those within an ion's own shell, which colour many such crystals, are missing. Its magnetic order, with its orbitals, has less symmetry than the given structure, and so adds to any difference between polarisations. Domains, or warmth, would average that part out.", "The order of its spins splits polarisations that the given structure makes alike, so the spread of the onsets is unsure, and the birefringence may owe something to that order.", "The remaining notes are on the crystal's structure and ground state.", "In its magnetic order, a distortion strains the crystal by up to 1.7%, which is averaged out in the structure that is given."]}, "run_times": {"this_property": ["HSE06 single point with band energies (16 atoms, 32 k-points, bands at 4 k-points, spin-polarised): 54 s on 16 vCPUs (AMD EPYC).", "HSE06 single point with band energies (16 atoms, 32 k-points, spin-polarised, from the usual start, bands at 4 k-points): 41 s on 16 vCPUs (Intel Xeon).", "HSE06 search for a lower state (16 atoms, 32 k-points, spin-polarised, without symmetry, with all 5 starts and their SCFs on moved atoms, bands at 6 k-points): 30 min on 16 vCPUs (Intel Xeon).", "r²SCAN single point with independent-particle optics (16 atoms, 147 k-points, 200 bands, k·p interpolation between the k-points, spin-polarised): 75 s on 16 vCPUs (AMD EPYC).", "r²SCAN single point with independent-particle optics (16 atoms, 147 k-points, 1 k-point for the optics, 63 empty bands, spin-polarised): 45 s on 16 vCPUs (AMD EPYC).", "Together these used 9.0 vCPU-hours.", "Of these, the runs added for an absorption spectrum (methods run: r²SCAN) used 32 vCPU-minutes.", "A calculation may also rest on runs that weren't added for it."]}}